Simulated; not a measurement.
{"formula": "La2Ti4O11", "space_group": "C2/c", "property": "refractive index and optical absorption", "method": {"name": "r²SCAN by independent particles, moved to HSE06's gap, without excitons, local fields, phonons or spin–orbit coupling", "program": "dft", "known_error": "In our tests on 54 crystals with direct gaps over 1.2 eV, it missed the refractive index measured below the gap by 3% on average, while Abbe numbers were about a quarter too high, and absorption near the edge was often only half the measured."}, "notes": ["r²SCAN misplaces the f levels of La, so the transitions from or to them are unreliable.", "The onsets share the error of HSE06's gap. In our tests on 35 oxides of early transition metals to which it gave over 4 eV, HSE06's gap was always wider than the measured one, mostly an edge of absorption, by 1.0 eV on average.", "Coordinates of k are in the reciprocal axes of the conventional cell.", "The remaining notes are on the crystal's structure and ground state.", "In a wide-gap oxide of Ti, V, Nb, Ta, Mo or W, the gap in r²SCAN is typically 0 to 15% below the measured edge of absorption, by our tests."], "structure": {"cell": {"a": 13.886, "b": 5.088, "c": 12.91, "beta": 109.36}, "sites": [["La", "8f", 0.1979, 0.0058, 0.0965], ["Ti", "8f", 0.0299, 0.4535, 0.9029], ["Ti", "8f", 0.1071, 0.0488, 0.3114], ["O", "4e", 0, 0.3391, 0.25], ["O", "8f", 0.0428, 0.1478, 0.6696], ["O", "8f", 0.0673, 0.3546, 0.0556], ["O", "8f", 0.1352, 0.2721, 0.438], ["O", "8f", 0.155, 0.2368, 0.9042], ["O", "8f", 0.2161, 0.1476, 0.2808]], "relaxed_in": "r²SCAN", "starting_structure": "a guess, made by putting other elements into another crystal's structure, and relaxing or resizing it with learned potentials"}, "values": {"refractive_index_at_long_wavelengths": 2.14, "electronic_permittivity": 4.56, "refractive_index_at_589_nm": 2.19, "refractive_index_at_589_nm_by_polarisation": {"nearly perpendicular to the bc plane": 2.16, "along b": 2.2, "at 9° from c": 2.22}, "birefringence_at_long_wavelengths": 0.057, "birefringence_at_589_nm": 0.064, "abbe_number": 28, "onset_of_direct_absorption_at_1_per_μm_eV": 4.93, "onset_above_band_gap_eV": 0.06, "onset_of_direct_absorption_at_10_per_μm_eV": 5.1, "direct_absorption_at_589_nm_per_μm": 0, "efficiency_of_an_ideal_solar_cell_0.5_μm_thick_by_direct_absorption_percent": 0.0}, "ground_state": {"method": "r²SCAN", "program": "dft", "energy_above_hull_meV_per_atom": 0, "magnetic_order": "none"}, "notes_on_the_results": {"notes": ["Every transition is moved up by 1.24 eV, which makes the least direct gap 4.91 eV, as in HSE06. The band gap in HSE06 is 4.87 eV, and without phonons nothing is absorbed between the two.", "The transition across r²SCAN's least direct gap, at the zone-boundary point k = (1, 0, 0), is forbidden or nearly so: its Kane energy 2|p|²/m is under 0.01 eV. The first transition at that point whose mean Kane energy is 1 eV or more lies 0.79 eV higher.", "Some polarisation reaches 1 per μm at 4.92 eV, and at 5.02 eV all of them do, a spread of 0.10 eV. The first polarisation lies nearly perpendicular to the ab plane and the last along a, 81° apart.", "Up to 12 eV, the mean ε₂, smoothed, has peaks of 5.8 at 6.5 eV and 6.8 at 8.5 eV."]}, "run_times": {"this_property": ["HSE06 single point with band energies (34 atoms, 16 k-points, bands at 4 k-points): 49 s on 16 vCPUs (AMD EPYC).", "r²SCAN single point with independent-particle optics, 2 runs (34 atoms, 48 k-points): 26 s (1 k-point for the optics, 145 empty bands) and 29 min (184 empty bands) on 16 vCPUs (AMD EPYC).", "Together these used 7.9 vCPU-hours."]}}